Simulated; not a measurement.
{"formula": "CaPdO3", "space_group": "Pnma", "property": "electric field gradients and quadrupole couplings", "method": {"name": "r²SCAN", "program": "dft", "known_error": "In our tests on 74 crystals, 83 quadrupole couplings of various elements lay typically 10% from the measured ones, and within 25% four times in five, though small ones can be far off."}, "notes": ["The gradients are for atoms at rest. Vzz is the tensor's principal value of largest size. A coupling is the size of eQVzz/h, for the isotope's tabulated quadrupole moment Q (Stone, IAEA, INDC(NDS)-0833, 2021). A site's number counts its element's sites in the structure's order."], "caution": "The crystal's structure or ground state is in some doubt; see the notes after the results.", "values": {"sites": {"Ca": {"Vzz_1e21_V_per_m2": -2.45, "asymmetry": 0.25, "isotope": "43Ca", "quadrupole_coupling_size_MHz": 2.41, "highest_NQR_line_MHz": 0.514}, "Pd": {"Vzz_1e21_V_per_m2": null}, "O1": {"Vzz_1e21_V_per_m2": 15.8, "asymmetry": 0.72, "Vzz_axis": "along b", "isotope": "17O", "quadrupole_coupling_size_MHz": 9.77, "highest_NQR_line_MHz": 2.71}, "O2": {"Vzz_1e21_V_per_m2": 16.4, "asymmetry": 0.54, "Vzz_axis": "at 18° to its shortest bond (to Pd)", "isotope": "17O", "quadrupole_coupling_size_MHz": 10.1, "highest_NQR_line_MHz": 2.89}}}, "structure": {"cell": {"a": 5.606, "b": 7.647, "c": 5.333}, "sites": [["Ca", "4c", 0.0685, 0.25, 0.4796], ["Pd", "4a", 0, 0, 0], ["O", "4c", 0.4616, 0.25, 0.6095], ["O", "8d", 0.1975, 0.5547, 0.6907]], "relaxed_in": "r²SCAN", "starting_structure": "a calculated one from the Open Quantum Materials Database"}, "ground_state": {"method": "r²SCAN", "program": "dft", "energy_above_hull_meV_per_atom": 41, "magnetic_order": "none"}, "notes_on_the_results": {"notes": ["In 10²¹ V/m², Vzz comes out as −3.38 (asymmetry 0.56) at Pd. That isn't given as a value, since it's what is left of large parts that cancel, on which our codes have disagreed.", "By Löwdin's projections, O1's p orbital along the axis of Vzz holds 1.40 electrons, and the two across it 1.75 each on average; O2's p orbital along the axis of Vzz holds 1.39 electrons, and the two across it 1.76 each on average. These counts move charge from anions to cations, so they compare only between sites with like neighbours, and to about 0.03 electron. In our tests such counts followed large changes of a gradient, but not always those of about 10%.", "The remaining notes are on the crystal's structure and ground state.", "The crystal lies 41 meV per atom above another structure of this formula, one built by analogy with a form of CaRhO₃, in space group P2_1/m.", "In our tests on compounds of Rh, Ir, Pd, Pt or Au with oxygen or a halogen, so narrow a gap in r²SCAN was typically 45 to 65% narrower than HSE06's, which may itself be too wide."]}, "run_times": {"this_property": ["r²SCAN single point with electric field gradients (20 atoms, 180 k-points): 28 s on 4 vCPUs (Intel Xeon).", "r²SCAN single point (20 atoms, 180 k-points): 44 s on 4 vCPUs (Intel Xeon).", "Together these used 4.8 vCPU-minutes."]}}